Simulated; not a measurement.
{"material": "amorphous ZrO₂", "defect": "Fe in place of Zr", "method": "These results are calculated by density functional theory, in the hybrid HSE06 unless a key names another functional. The film is modelled by 6 periodic cells, with no surface, which were chosen from 12 for a low energy and a wide gap. First the learned potential PET-MAD-S 1.6 quenched them from the melt at about 70 K/ps, with springs to keep hot anions from pairing. r²SCAN then aged each by keeping whichever of over 100 local disturbances lowered it, and r²SCAN+rVV10 relaxed it to zero stress. Plain r²SCAN then relaxed its atoms once more. Each site is a random Zr atom of a cell. The film only relaxes about the defect, and isn't melted or annealed with it, so an impurity that was there during growth may be bonded otherwise. Our plane-wave PAW DFT code relaxed each charge at fixed volume and spin, first in r²SCAN (500 eV) from distorted starts and from the neighbouring charges' structures, and then in HSE06 (450 eV) from the best of those, at Γ. Spin–orbit coupling and zero-point motion are left out. Charged cells have Kumagai and Oba's correction, and vertical levels that of Gake et al., both in our own code, with the film's dielectric constants from perturbation theory in r²SCAN, at Γ in one to three of its cells.", "known_error": "In our tests, mostly on vacancies, H and main-group guests in oxides and nitrides, a site's thermodynamic level in HSE06 moved by 0.05 eV in VASP at the same structures (root mean square), by 0.2 in a cell four times as large, and by 0.2 with 60% more starts, which moved a mean of six sites by 0.1. Most hardly moved, and a few by 1 eV or more. Those starts moved HSE06's vertical levels by 0.4 eV, and formation energies in both HSE06 and r²SCAN by 0.2, apart from two sites in Si₃N₄. Where we compared them, HSE06's gaps of such cells lay from about 1.5 eV under measured ones (SiO₂ and AlN) to about 1 over (Nb₂O₅), so whether a level near an edge is in a real film's gap isn't settled.", "check_against_measurements": "In HSE06, eleven vertical levels in amorphous oxides were 0.9 eV from measured absorption, photoemission and detrapping energies (root mean square), which misses our bar of 0.6, though an absorption also has the attraction that these leave out. The error in a change was 1.2 eV, against 2.1 for predicting none. HSE06's thermodynamic levels in two silicate glasses failed against redox potentials in melts: under 80% of pairs were in order, and changes were worse than predicting none. A melt compensates each charge and these cells don't, and the errors follow the defect's charge, by about 1 eV for each unit.", "definitions": "A level is the Fermi level at which two relaxed charges are equal in energy, whatever barrier lies between them. A vertical level keeps the atoms of its first charge, and has no attraction between electron and hole. Each method's edges are its own highest filled and lowest empty levels of the same cell with nothing added. They can be tail states, and they and the film's own traps can lie on the miscoordinated atoms that a fast quench leaves. U is the level at which a charge gains an electron less that at which it loses one. It is given only at sites where every carrier is on or beside the defect, and the spin on the Fe changes in both steps with no bond between anions made or broken, so its mean needn't be the difference of the mean levels. A carrier counts as spread if under about half of it lies in a sphere of 15 atoms' volume. So small a cell can't hold a shallow, hydrogen-like state. A state with no unpaired electron is spin-restricted. Each method has its own state of each charge, which is the lowest that it found, except that one with a spread carrier has to be 0.7 eV lower to count, and one with a carrier trapped elsewhere 0.5 eV. Charges that weren't tried can be lower, as the film itself can trap further carriers. A bond is any contact within 0.45 Å of the covalent radii's sum that no third atom bridges at over 80°. Formation energies have the Fermi level at the method's own valence edge, and exchange atoms with bcc Fe and ω-Zr. They leave out what the glass itself gained, where undoing the defect shows a gain. If the Fe held all the change, its formal valence would be the charge plus 4. An atom's spin or share is that in its Voronoi cell.", "charges_tried": ["+1", "0", "−1", "−2", "−3"], "site": "3 of 6", "place_angstrom": [6.15, 0.06, 3.25], "bonds_of_the_Zr_that_was_there_in_r2scan": "O at 2.01, O at 2.04, O at 2.05, O at 2.07, O at 2.09, O at 2.32 Å", "the_host_cells_atoms_by_number_of_bonds_in_r2scan": {"O": {"2": 2, "3": 44, "4": 26}, "Zr": {"5": 1, "6": 14, "7": 17, "8": 4}}, "structure_before_relaxing_made_from_the_r2scan_host": {"lattice_angstrom": [[10.934, -0.122, 0.162], [-0.114, 11.28, 0.072], [0.161, 0.07, 10.862]], "positions_angstrom": {"O1": [3.13, 9.31, 3.2], "O2": [2.6, 5.38, 9.8], "O3": [5.47, 4.79, 5.38], "O4": [10.8, 6.61, 10.31], "O5": [4.55, 7.03, 3.26], "O6": [2.62, 10.76, 8.12], "O7": [4.6, 0.75, 9.43], "O8": [3.43, 4.46, 2.07], "O9": [6.38, 7.21, 7.99], "O10": [10.29, 1.44, 11.53], "O11": [7.09, 6.42, 3.68], "O12": [6.81, 1.28, 4.74], "O13": [9.45, -0.11, 6.65], "O14": [0.7, 9.49, 3.93], "O15": [7.52, 9.7, 7.96], "O16": [8.4, 7.69, 9.93], "O17": [2.09, 2.19, 8.44], "O18": [2.09, 0.56, 2.9], "O19": [9.95, 2.79, 7.47], "O20": [8.09, 10.7, 4.19], "O21": [4.83, 9.09, 8.9], "O22": [7.8, 10.85, 10.19], "O23": [1.36, 7.56, 6.01], "O24": [4.35, 2.72, 0.36], "O25": [3.5, 4.63, 7.32], "O26": [9.49, 7.07, 3.08], "O27": [10.01, 9.75, 10.71], "O28": [7.24, 2.45, 10.12], "O29": [2.85, 8.97, 0.73], "O30": [9.56, 6.37, 6.43], "O31": [8.59, 5.69, 1.14], "O32": [11.3, 3.45, 9.98], "O33": [6.01, 9.33, 2.89], "O34": [0.92, 5.54, 1.14], "O35": [10.4, 11.09, 2.65], "O36": [4.42, 11.37, 4.52], "O37": [10.81, 5.21, 4.39], "O38": [1.76, 3.09, 3.58], "O39": [4.76, 0.81, 1.92], "O40": [8.69, 3.93, 5.16], "O41": [4.44, 7.04, 6.27], "O42": [0.84, 10.7, 6.16], "O43": [-0.87, 3.77, 2.12], "O44": [10.79, 1.36, 4.8], "O45": [3.03, 5.32, 4.55], "O46": [4.48, 3.01, 3.83], "O47": [6.97, 3.86, 3.37], "O48": [7.43, 1.69, 7.17], "O49": [7.08, 4.29, 7.31], "O50": [3.61, 6.7, 0.73], "O51": [1.58, 7.08, 3.39], "O52": [0.49, 8.33, 1.2], "O53": [8.52, -2.15, 1.88], "O54": [2.6, 1.38, 5.91], "O55": [9.32, 8.7, 5.12], "O56": [7.27, 0.68, 1.59], "O57": [3.28, 9.25, 5.98], "O58": [-0.09, 0.63, 8.6], "O59": [2.0, -0.06, 10.96], "O60": [5.85, 5.12, 1.22], "O61": [8.75, 4.98, 9.45], "O62": [4.89, 2.57, 6.55], "O63": [2.16, 8.43, 9.18], "O64": [5.61, 5.13, 9.49], "O65": [1.75, 2.48, 11.95], "O66": [5.15, 10.12, 0.27], "O67": [11.18, 5.35, 8.0], "O68": [6.61, 9.12, 5.47], "O69": [5.36, 10.92, 7.0], "O70": [6.27, 7.72, 11.27], "O71": [10.48, 8.63, 8.12], "O72": [1.26, 3.57, 6.27], "Zr73": [6.75, 3.14, 5.47], "Zr74": [9.7, 6.71, 8.46], "Zr75": [10.09, 10.6, 4.74], "Zr76": [8.11, 3.04, 8.47], "Zr77": [9.52, 7.8, 0.93], "Zr78": [0.22, 1.96, 2.57], "Zr79": [1.01, 1.56, 10.16], "Zr80": [1.61, 5.07, 3.0], "Zr81": [8.96, -0.27, 1.03], "Zr82": [0.53, 1.47, 6.7], "Zr83": [10.26, 4.59, 0.39], "Zr84": [1.49, 9.95, 1.99], "Zr85": [1.77, 4.26, 8.33], "Zr86": [3.31, 3.48, 5.48], "Zr87": [4.24, 4.82, 10.97], "Zr88": [5.41, 5.53, 7.36], "Zr89": [6.99, 5.89, -0.26], "Zr90": [7.69, 8.39, 3.82], "Zr91": [8.64, 5.02, 3.35], "Zr92": [4.13, 0.97, 7.46], "Zr93": [3.44, 10.21, 9.93], "Zr94": [5.26, 5.06, 3.3], "Zr95": [5.36, 8.72, 6.94], "Zr96": [4.59, 8.38, 1.72], "Zr97": [3.38, 2.28, 2.22], "Zr98": [1.96, 7.23, 10.82], "Zr99": [10.34, 4.45, 6.24], "Zr100": [7.32, 11.15, 6.26], "Zr101": [2.62, 10.86, 4.73], "Zr102": [10.79, 7.36, 4.73], "Zr103": [9.37, 10.25, 8.75], "Zr104": [3.12, 7.51, 4.69], "Zr105": [1.57, 9.12, 7.35], "Zr106": [6.62, 9.15, 9.83], "Zr107": [5.93, 1.19, 10.98], "Fe108": [6.15, 0.06, 3.25]}}, "gap_in_hse06_ev": 5.15, "gap_in_r2scan_ev": 3.99, "levels": [{"charges": "+1/0", "above_valence_edge_in_hse06_ev": 1.14, "below_conduction_edge_in_hse06_ev": 4.01, "above_valence_edge_in_r2scan_ev": 0.48, "notes_on_hse06": ["Here the spin changes on the atoms beside the Fe, and hardly on the Fe itself."]}, {"charges": "0/−1", "above_valence_edge_in_hse06_ev": 1.53, "below_conduction_edge_in_hse06_ev": 3.62, "above_valence_edge_in_r2scan_ev": 1.43}, {"charges": "−1/−2", "above_valence_edge_in_hse06_ev": 3.84, "below_conduction_edge_in_hse06_ev": 1.3, "above_valence_edge_in_r2scan_ev": 3.1}, {"charges": "−2/−3", "above_valence_edge_in_hse06_ev": 5.11, "below_conduction_edge_in_hse06_ev": 0.04, "above_valence_edge_in_r2scan_ev": 4.21}], "vertical_levels": [{"from_charge": "+1", "to_charge": "0", "above_valence_edge_in_hse06_ev": 2.63, "below_conduction_edge_in_hse06_ev": 2.51}, {"from_charge": "0", "to_charge": "+1", "above_valence_edge_in_hse06_ev": 0.01, "below_conduction_edge_in_hse06_ev": 5.14}, {"from_charge": "0", "to_charge": "−1", "above_valence_edge_in_hse06_ev": 2.9, "below_conduction_edge_in_hse06_ev": 2.25}, {"from_charge": "−1", "to_charge": "0", "above_valence_edge_in_hse06_ev": 0.4, "below_conduction_edge_in_hse06_ev": 4.75}, {"from_charge": "−1", "to_charge": "−2", "above_valence_edge_in_hse06_ev": 4.76, "below_conduction_edge_in_hse06_ev": 0.38}, {"from_charge": "−2", "to_charge": "−1", "above_valence_edge_in_hse06_ev": 2.85, "below_conduction_edge_in_hse06_ev": 2.3}, {"from_charge": "−3", "to_charge": "−2", "above_valence_edge_in_hse06_ev": 4.0, "below_conduction_edge_in_hse06_ev": 1.15}], "u_by_charge_in_hse06_ev": {"−1": 2.31, "−2": 1.26}, "states_in_hse06": [{"charge": "+1", "unpaired_electrons": 5, "carriers": "on or beside the defect", "lowest_of_the_charges_tried_at_fermi_levels": "below 1.14 eV", "formation_energy_in_r2scan_ev": 6.67, "correction_included_in_hse06_ev": -0.04, "bonds_of_the_added_Fe": "O at 1.71, O at 1.85, O at 1.88, O at 1.93, O at 1.94 Å", "atoms_with_most_spin": [{"atom": "Fe108", "spin": 3.43}, {"atom": "O12", "spin": 0.56, "from_the_added_atom_angstrom": 1.9, "bonds": "Fe at 1.94, Zr at 2.19, Zr at 2.21 Å"}, {"atom": "O20", "spin": 0.48, "from_the_added_atom_angstrom": 2.7, "bonds": "Zr at 2.10, Zr at 2.11, Zr at 2.58 Å"}, {"atom": "O36", "spin": 0.16, "from_the_added_atom_angstrom": 1.7, "bonds": "Fe at 1.71, Zr at 2.00 Å"}], "other_minima": [{"uncorrected_energy_over_this_in_hse06_ev": 0.04, "unpaired_electrons": 3}, {"uncorrected_energy_over_this_in_hse06_ev": 0.14, "unpaired_electrons": 3}, {"uncorrected_energy_over_this_in_hse06_ev": 0.74, "unpaired_electrons": 3}, {"uncorrected_energy_over_this_in_hse06_ev": 0.77, "unpaired_electrons": 3}], "unpaired_electrons_tried_in_either_method": [1, 3, 5], "starts": {"HSE06": 7, "r²SCAN": 15}, "largest_force_ev_per_angstrom": 0.015, "relaxed_positions_of_atoms_that_moved_over_0.15_angstrom": {"O12": [6.82, 1.11, 4.49], "O20": [8.15, 10.86, 4.34], "O28": [7.23, 2.33, 10.01], "O36": [4.55, 11.26, 4.33], "O48": [7.45, 1.73, 6.96], "O55": [9.31, 8.76, 4.97], "O56": [7.12, 0.53, 1.73], "Fe108": [5.92, 0.08, 3.11]}}, {"charge": "0", "unpaired_electrons": 4, "carriers": "on or beside the defect", "lowest_of_the_charges_tried_at_fermi_levels": "above 1.14 eV and below 1.53 eV", "formation_energy_in_r2scan_ev": 7.15, "bonds_of_the_added_Fe": "O at 1.72, O at 1.87, O at 1.89, O at 1.91, O at 1.96 Å", "atoms_with_most_spin": [{"atom": "Fe108", "spin": 3.46}, {"atom": "O36", "spin": 0.13, "from_the_added_atom_angstrom": 1.7, "bonds": "Fe at 1.72, Zr at 1.98 Å"}, {"atom": "O39", "spin": 0.11, "from_the_added_atom_angstrom": 1.9, "bonds": "Fe at 1.87, Zr at 2.04, Zr at 2.09 Å"}, {"atom": "O33", "spin": 0.11, "from_the_added_atom_angstrom": 2.0, "bonds": "Fe at 1.96, Zr at 2.07, Zr at 2.18 Å"}], "unpaired_electrons_tried_in_either_method": [0, 2, 4], "starts": {"HSE06": 1, "r²SCAN": 15}, "largest_force_ev_per_angstrom": 0.031, "relaxed_positions_of_atoms_that_moved_over_0.15_angstrom": {"O12": [6.73, 1.22, 4.54], "O33": [5.99, 9.5, 2.9], "O36": [4.53, 11.24, 4.34], "O48": [7.45, 1.72, 6.97], "O56": [7.14, 0.58, 1.76], "Fe108": [5.95, 0.15, 3.17]}}, {"charge": "−1", "unpaired_electrons": 5, "carriers": "on or beside the defect", "lowest_of_the_charges_tried_at_fermi_levels": "above 1.53 eV and below 3.84 eV", "formation_energy_in_r2scan_ev": 8.58, "correction_included_in_hse06_ev": 0.17, "bonds_of_the_added_Fe": "O at 1.91, O at 1.96, O at 1.98, O at 1.99, O at 2.02 Å", "atoms_with_most_spin": [{"atom": "Fe108", "spin": 4.26}, {"atom": "O36", "spin": 0.14, "from_the_added_atom_angstrom": 1.9, "bonds": "Zr at 1.84, Fe at 1.91 Å"}, {"atom": "O39", "spin": 0.13, "from_the_added_atom_angstrom": 2.0, "bonds": "Fe at 1.96, Zr at 2.01, Zr at 2.06 Å"}, {"atom": "O33", "spin": 0.12, "from_the_added_atom_angstrom": 2.0, "bonds": "Fe at 1.99, Zr at 2.04, Zr at 2.14 Å"}], "unpaired_electrons_tried_in_either_method": [1, 3, 5], "starts": {"HSE06": 2, "r²SCAN": 12}, "largest_force_ev_per_angstrom": 0.02}, {"charge": "−2", "unpaired_electrons": 4, "carriers": "on or beside the defect", "lowest_of_the_charges_tried_at_fermi_levels": "above 3.84 eV and below 5.11 eV", "formation_energy_in_r2scan_ev": 11.68, "correction_included_in_hse06_ev": 0.51, "bonds_of_the_added_Fe": "O at 2.02, O at 2.06, O at 2.09, O at 2.11, O at 2.12 Å", "atoms_with_most_spin": [{"atom": "Fe108", "spin": 3.7}], "unpaired_electrons_tried_in_either_method": [0, 2, 4], "starts": {"HSE06": 2, "r²SCAN": 15}, "largest_force_ev_per_angstrom": 0.044, "relaxed_positions_of_atoms_that_moved_over_0.15_angstrom": {"Zr100": [7.27, 11.18, 6.07]}}, {"charge": "−3", "unpaired_electrons": 3, "carriers": "on or beside the defect", "lowest_of_the_charges_tried_at_fermi_levels": "above 5.11 eV", "formation_energy_in_r2scan_ev": 15.88, "correction_included_in_hse06_ev": 0.82, "bonds_of_the_added_Fe": "O at 1.89, O at 1.96, O at 1.99, O at 2.38 Å", "atoms_with_most_spin": [{"atom": "Fe108", "spin": 3.36}, {"atom": "Zr107", "spin": -0.23, "from_the_added_atom_angstrom": 2.9, "bonds": "O at 2.06, O at 2.08, O at 2.09, O at 2.12, O at 2.26, O at 2.32, O at 2.79 Å"}, {"atom": "Zr97", "spin": -0.14, "from_the_added_atom_angstrom": 3.2, "bonds": "O at 2.06, O at 2.13, O at 2.17, O at 2.22, O at 2.23, O at 2.35, O at 2.37, O at 2.52 Å"}], "other_minima": [{"uncorrected_energy_over_this_in_hse06_ev": -0.16, "unpaired_electrons": 3, "carriers": "some trapped elsewhere in the film"}, {"uncorrected_energy_over_this_in_hse06_ev": -0.16, "unpaired_electrons": 5, "carriers": "some trapped elsewhere in the film"}, {"uncorrected_energy_over_this_in_hse06_ev": -0.14, "unpaired_electrons": 5, "carriers": "some trapped elsewhere in the film"}], "unpaired_electrons_tried_in_either_method": [1, 3, 5], "starts": {"HSE06": 4, "r²SCAN": 19}, "largest_force_ev_per_angstrom": 0.02, "relaxed_positions_of_atoms_that_moved_over_0.15_angstrom": {"O6": [2.62, 10.78, 8.28], "O7": [4.82, 0.85, 9.34], "O9": [6.22, 7.3, 8.1], "O14": [0.56, 9.37, 3.77], "O17": [2.22, 2.21, 8.58], "O18": [1.87, 0.45, 2.99], "O21": [4.78, 9.32, 8.93], "O24": [4.59, 2.77, 0.62], "O26": [9.65, 6.94, 2.96], "O36": [4.19, 11.85, 3.79], "O39": [3.75, 0.45, 0.92], "O59": [1.68, -0.24, 10.88], "O63": [2.11, 8.14, 9.01], "O66": [5.32, 10.1, 0.3], "O69": [5.18, 11.0, 6.72], "Zr90": [7.55, 8.51, 3.85], "Zr93": [3.54, 10.55, 10.2], "Zr95": [5.25, 8.82, 6.98], "Zr97": [3.5, 1.99, 2.28], "Zr100": [7.25, 11.19, 6.12], "Zr101": [2.78, 10.92, 4.68], "Fe108": [6.15, 0.4, 3.07]}}]}